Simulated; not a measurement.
{"step": "SiCl4* → SiCl3* + Cl*", "covered_by": "CH*, 4 in the cell, or 3.2 a nm²", "face": "tetragonal MoSi₂(112)", "about": "Part of a network of reactions for the thermal atomic layer deposition of MoSi2 on itself. The slab was cut from the crystal at rev-vdW-DF2's lattice (a = 3.215, c = 7.867 Å), and is 8.3 Å thick, with its lowest 57% of atoms held and Si outermost. In rev-vdW-DF2 it had the lowest surface energy of 19 endings of 9 low-index faces that aren't polar, each in its smallest cell, at chemical potentials midway between those of the film's equilibria with its two neighbouring solids. In rev-vdW-DF2's tests of this slab with Cl, CO and an adatom, a finer k-mesh than the energies' moved an energy of adsorption by up to 0.02 eV (1.8%), a wider cell (where the site was the same) by 0.03 eV (2.3%), and more held layers by 0.09 eV (7.4%), where the percentages are of those energies' mean size. Its outer atoms shift off their symmetric places, in patterns that lie within 0.02 eV a cell of one another. The film is taken to be this form of the crystal, though it may grow in another, or be amorphous.", "method": "Plane-wave PAW DFT in our DFT code. rev-vdW-DF2 made the structures and vibrations, from starts that learned potentials proposed, and r²SCAN+rVV10, optB88-vdW and RPBE are single points on those structures. optB88-vdW is close kin to rev-vdW-DF2, so their agreement shows little. RPBE has no dispersion, so it binds large fragments too weakly, to the slab and to each other. A star marks what is adsorbed. Energies are electronic, with no zero-point energy unless they say so. PET-MAD ran with D3 dispersion. The slab is Mo24Si60, with its lowest 48 atoms held, in a cell of 1.24 nm² by 27.5 Å, with a dipole correction. Its k-mesh is 2×2 shifted for structures and 3×3 for energies, which are extrapolated from a Gaussian smearing of 0.2 eV. Each energy had a search for lower electronic states. rev-vdW-DF2's also tested for a magnet, and the other methods have spin only where it found one. In a bond or a structure the slab's atoms are marked (s) and the layer's (l), and z is from the slab's highest atom under the layer alone. Atoms count as bonded within 1.22 times the sum of their covalent radii plus 0.1 Å, and hollows of different stacking aren't told apart. Wavenumbers are with the slab held still, so by the reduced mass the stretch of a bond to one of its atoms is too low, by up to about half where that atom is much the lighter. The layer is held still too, so the stretch of a heavy atom's bond to one of its light atoms can be several times too low. The layer's copies are spectators, and whatever the equation names is added to them. Every structure has that same count, which stay whole on the slab but are arranged anew, and its energy is taken against the layer alone, as its own search arranged it, which needn't be the lowest way. What is added can squeeze the spectators into the rest of a small cell, which can cost more than on a wide face at this coverage. Only a metal atom that is added, bare or in a complex, may bond to spectators, and not if one of its ligands is their like. Any other bond to one counts as another species, and so as another step. Whether such a layer would form, or last at a process's temperature, isn't tested here. Each reactant and product is at its lowest found, in a cell of its own with the whole layer. But SiCl4* was sought by landing the free molecule, so a lower form may lie behind a barrier. A path may pass through such a form, and the values still count from the given one.", "the_layer_alone_in_rev-vdW-DF2": {"copies_by_their_bonds": {"C to 1 Mo and 2 Si": 4}}, "search": "The learned potential PET-MAD began 18 scans and 40 guesses with the bonds half made, tried tops in 80 further arrangements of the spectators, and refined the lowest. DFT tried 1 of its lowest paths, and a lower one may exist. Moves between sites, of the spectators too, are taken to be faster than the step.", "known_errors": ["Against 15 barriers of small molecules on Ru, Rh, Ir and NiAl, derived from measurements (three are those of functionals that match molecular beams, one of them RPBE), the mean absolute error was 0.41 eV (46% of the mean size) in rev-vdW-DF2, 0.50 (55%) in r²SCAN+rVV10, 0.35 (39%) in optB88-vdW and 0.16 (18%) in RPBE. On average rev-vdW-DF2 put the 7 from the gas 0.56 eV (77%) too low, the 5 splittings on the surface 0.29 eV (31%) too low and the 3 recombinations 0.28 eV (22%) too high. In rev-vdW-DF2, 29 differences between them of over 0.2 eV (0.87 on average) were 58% off, and 86% had the right sign. So rev-vdW-DF2 missed our pass mark (0.2 eV and 25%, with differences under 50% off and 85% right in sign). RPBE met it. Trends between faces are barely tested. No measured case had a halogen, a precursor or a large ligand, or was on Mo or a silicide.", "That check is of clean faces. Among spectators only two values were checked, water's binding among O on Ru and CO's barrier to burning among O on Rh (with 0.44 of a layer, against the measured 0.5), and the mean absolute error was 0.18 eV (20% of the mean size) in rev-vdW-DF2, 0.33 (37%) in r²SCAN+rVV10, 0.18 (21%) in optB88-vdW and 0.27 (30%) in RPBE. These are too few for a pass.", "A lower arrangement may exist. A fragment that is no step's reactant has seldom had such a start.", "Of 161 random states and tops on covered faces, a search twice as long from another seed found one lower by over 0.1 eV for 29 (18%), by 1.12 eV at most, and only a higher one for 25. It found one for 1 of the 2 that had none.", "In 14 random cases with no spin in the narrower cells, VASP's r²SCAN+rVV10 gave the saddles' heights over their two ends within 0.008 eV of this program's on average (1.0% of their mean size), and 0.04 eV at worst."], "outcome": "The top is a saddle that was converged on DFT's forces, with a negative curvature along its mode. DFT relaxations from its two sides gave the structures before and after it. Those could stop at 0.05 eV/Å, so either may be a shelf and no true minimum. The saddle's mode hardly changes the reacting Si–Cl distance, so it's mainly another motion, such as a turn, a slide or an approach to the slab.", "top_above_the_reactants_eV": {"covered": {"rev-vdW-DF2": 0.36, "r²SCAN+rVV10": 0.49, "optB88-vdW": 0.36, "RPBE": 0.58, "range": "0.22 eV, 49% of their mean size (0.13 eV without RPBE)"}, "clean": {"r²SCAN+rVV10": 0.95, "optB88-vdW": 0.87, "RPBE": 1.13}}, "top_above_the_free_molecule_eV": {"covered": {"rev-vdW-DF2": -0.1, "r²SCAN+rVV10": 0.0, "optB88-vdW": -0.22, "RPBE": 0.83, "range": "1.05 eV, 365% of their mean size (0.22 eV without RPBE)", "signs": "differ, but only by RPBE's"}, "clean": {"r²SCAN+rVV10": 0.53, "optB88-vdW": 0.36, "RPBE": 1.36}}, "top_above_the_products_eV": {"covered": {"rev-vdW-DF2": 2.19, "r²SCAN+rVV10": 2.39, "optB88-vdW": 2.22, "RPBE": 2.26, "range": "0.20 eV, 9% of their mean size (0.20 eV without RPBE)"}}, "reaction_energy_eV": {"covered": {"rev-vdW-DF2": -1.83, "r²SCAN+rVV10": -1.9, "optB88-vdW": -1.86, "RPBE": -1.68, "range": "0.22 eV, 12% of their mean size (0.07 eV without RPBE)", "signs": "agree"}}, "rise_of_the_top_from_the_clean_face_eV": {"r²SCAN+rVV10": -0.53, "optB88-vdW": -0.58, "RPBE": -0.53, "signs": "agree"}, "rates": {"about": "By transition-state theory, at kT/h over the highest in free energy of the top and the two sides, with no tunnelling, diffusion or count of equivalent paths. Where two fragments meet, a constant is per site, and is to be multiplied by both coverages. The adsorbate's atoms vibrate harmonically on a rigid slab, with imaginary modes and those under 50 cm⁻¹ raised to that, which understates the entropy of what is loosely bound. They leave out the layer's own vibrations and the entropy of its arrangements.", "°C": [200, 300, 400], "forward": {"rev-vdW-DF2_zero_point_change_to_the_top_eV": -0.02, "rev-vdW-DF2_prefactor_over_the_top_at_300_°C_per_s": "1.5e+12", "log10_rate_constant_per_s": {"rev-vdW-DF2": [8.5, 9.2, 9.6], "r²SCAN+rVV10": [7.1, 8.0, 8.7], "optB88-vdW": [8.5, 9.2, 9.6], "RPBE": [6.2, 7.2, 8.0], "range": [2.3, 2.0, 1.6], "range_without_RPBE": [1.4, 1.2, 0.9]}}, "backward": {"rev-vdW-DF2_zero_point_change_to_the_top_eV": 0.0, "rev-vdW-DF2_prefactor_over_the_top_at_300_°C_per_s": "2.1e+12", "log10_rate_constant_per_s": {"rev-vdW-DF2": [-11.0, -6.9, -4.0], "r²SCAN+rVV10": [-13.1, -8.7, -5.6], "optB88-vdW": [-11.3, -7.2, -4.3], "RPBE": [-11.7, -7.5, -4.6], "range": [2.1, 1.8, 1.6], "range_without_RPBE": [2.1, 1.8, 1.6]}}, "from_the_gas": {"about": "Of an ideal gas that is trapped at every collision, and then either leaves or takes this step, on 15 sites a nm². It assumes a free way to where the path begins, which may be a ready hole in the layer, so the real chance may be orders of magnitude lower.", "collisions_per_site_and_s_at_10_Pa": [6200.0, 5600.0, 5200.0], "log10_chance_per_collision_if_the_way_in_is_free": {"rev-vdW-DF2": [-2.8, -2.8, -2.8], "r²SCAN+rVV10": [-3.9, -3.7, -3.5], "optB88-vdW": [-1.6, -1.8, -1.9], "RPBE": [-12.7, -11.0, -9.7], "range": [11.1, 9.2, 7.8], "range_without_RPBE": [2.3, 1.9, 1.6]}}}, "in_rev-vdW-DF2": {"apart": {"SiCl4*": "it lies clear of the slab", "Cl*": "Cl to 1 Si", "SiCl3*": "Si to 1 Si"}, "along_the_path": {"before": {"eV_against_the_top_on_the_structures_mesh": -0.37, "parting_Si2–Cl5_Å": 2.04, "bonded": "it lies clear of the slab"}, "top": {"eV_against_the_top_on_the_structures_mesh": 0.0, "parting_Si2–Cl5_Å": 2.08, "bonded": "Si to 1 Si"}, "after": {"eV_against_the_top_on_the_structures_mesh": -1.06, "parting_Si2–Cl5_Å": 3.55, "bonded": "Si to 1 Si; Cl to 1 Si"}}, "at_the_top": {"bonds_to_the_slab_Å": {"Si2–Si(s)": [2.91]}, "own_bonds_Å": {"Cl1–Si2": 2.09, "Si2–Cl3": 2.09, "Si2–Cl4": 2.09, "Si2–Cl5": 2.08}, "bader_charge_e": -0.28, "bader_charges_e": {"Cl1": -0.72, "Si2": 2.62, "Cl3": -0.72, "Cl4": -0.73, "Cl5": -0.73}, "work_function_eV": {"the_layer_alone": 4.19, "with_it": 5.08}, "wavenumbers_cm-1": "84i 22 30 35 66 70 129 136 147 212 214 333 467 520 530", "to_the_nearest_spectators_Å": ["Cl1–H(l) 2.82", "Cl1–C(l) 3.65", "Cl5–C(l) 4.47"], "structure_Å": "Cl1 0.00 0.00 2.90; Si2 -1.69 1.24 2.98; Cl3 -1.78 1.47 5.05; Cl4 -1.51 3.26 2.46; Cl5 -3.58 0.41 2.67; Si(s) -1.41 0.90 0.11; H(l) 1.40 2.01 1.51; C(l) 0.37 -2.70 0.48; C(l) -6.06 -2.62 0.52"}}, "notes": ["In RPBE the reactant lies above the free molecule at this structure, so barriers and rates from that state mean little there."], "run_times": ["a search for a fragment's layers with the learned potential PET-MAD (120 atoms): 2,987 s on 16 vCPUs (AMD EPYC).", "anneals by molecular dynamics, and relaxations with a learned potential, and not DFT (92 atoms): 129 s on one shared H100.", "relaxations with a learned potential, and not DFT (92 atoms): 1 s on one shared H100.", "rev-vdW-DF2 relaxation of a slab in our DFT code, 5 runs (92 atoms): 73 to 98 s each on 16 vCPUs (AMD EPYC).", "rev-vdW-DF2 single point on a slab in our DFT code, with a search for lower electronic states, 4 runs (92 to 97 atoms): 29 to 742 s each on 16 vCPUs (AMD EPYC, Intel Xeon).", "a search for a fragment's poses with the learned potential PET-MAD (89 atoms): 481 s on 16 vCPUs (AMD EPYC).", "a search for a step's saddles with the learned potential PET-MAD, 2 runs (89 to 97 atoms): 1,279 to 1,391 s each on 16 vCPUs (AMD EPYC, Intel Xeon).", "a search for a fragment's poses among spectators with the learned potential PET-MAD (97 atoms): 229 s on 16 vCPUs (AMD EPYC).", "rev-vdW-DF2 search for a saddle and its ends in our DFT code, with the learned potential PET-MAD choosing the steps (97 atoms): 457 s on 16 vCPUs (AMD EPYC).", "r²SCAN+rVV10 single point on a slab in our DFT code, with a search for lower electronic states, 2 runs (92 to 97 atoms): 110 to 127 s each on 16 vCPUs (AMD EPYC).", "optB88-vdW single point on a slab in our DFT code, with a search for lower electronic states, 2 runs (92 to 97 atoms): 42 to 43 s each on 16 vCPUs (AMD EPYC).", "RPBE single point on a slab in our DFT code, with a search for lower electronic states, 2 runs (92 to 97 atoms): 59 s each on 16 vCPUs (Intel Xeon).", "rev-vdW-DF2 force constants of an adsorbate by finite differences in our DFT code (97 atoms): 384 s on 16 vCPUs (AMD EPYC)."]}